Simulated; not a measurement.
{"formula": "PtVS2", "space_group": "P6_3/mmc", "property": "magnetic ground state among collinear orders", "method": {"name": "r²SCAN", "program": "dft", "known_error": "On metals of V to Ni other than oxides and halides in our tests, it told rightly whether a magnet has a net moment or is an antiferromagnet in 82 of 96, made strong magnets' net moments 14% too large on average, and gave moments to 13 of 22 that have no magnetic order. Its competing phases and elements may have used any of our builds. Put on one zero, their energies agreed within 0.13 meV per atom in nine of ten, but about one magnetic run in fifty ended in another state."}, "notes": ["The values leave out spin–orbit coupling."], "values": {"magnetic_order": "none", "kind_of_order_is_decided_in_this_method": true, "net_moment_μB_per_formula_unit": 0.0}, "structure": {"cell": {"a": 3.097, "c": 14.944}, "sites": [["Pt", "2a", 0, 0, 0], ["V", "2c", "1/3", "2/3", 0.25], ["S", "4e", 0, 0, 0.1522]], "relaxed_in": "r²SCAN", "starting_structure": "a calculated one from the Alexandria database"}, "ground_state": {"method": "r²SCAN", "program": "dft", "energy_above_hull_meV_per_atom": 128}, "notes_on_the_results": {"notes": ["No lower state came from starting with parallel or opposed spins."]}}